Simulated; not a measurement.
{"formula": "Na3YBr6", "space_group": "P2_1/c", "property": "surface energy and band edges", "of": {"face": "(1 0 -1)", "termination": "Br, with Br at 1.11 Å beneath it as cut"}, "method": {"name": "r²SCAN+rVV10 on a slab, with HSE06 for the band edges that are marked so", "program": "dft", "known_error": "In our tests on ten faces, ionisation energies were on average 0.4 eV off in HSE06 and 0.8 in r²SCAN, and up to 1.1 and 1.7 too low (MgO), and seven faces' affinities 0.3 and 0.4 eV off on average, and up to 0.9 and 1.2; the surface energy is untested."}, "notes": ["The band edges are the crystal's own, and leave out the face's states in the gap.", "The cut isn't flat, but goes round some atoms.", "The cut breaks 14.8 Na–Br (2.85 to 3.70 Å) bonds per nm², for the two new faces together.", "The slab is bare and stoichiometric. A learned potential (PET-OMat) chose its cut and starting positions, from which r²SCAN+rVV10 relaxed it, with its middle held. A reconstruction may have been missed.", "The remaining notes are on the crystal's structure and ground state.", "The gap of a halide in r²SCAN+rVV10 is typically 25 to 35% too narrow, by our tests."], "values": {"surface_energy_J_per_m2": 0.28, "ionisation_energy_eV": 7.6, "electron_affinity_eV": 2.83, "ionisation_energy_hse06_eV": 8.07, "electron_affinity_hse06_eV": 2.53, "gap_at_face_eV": 4.51, "filled_surface_states_above_valence_top_eV": 0.27, "tensile_surface_stress_averaged_over_directions_N_per_m": 0.0, "outer_atoms_move_out_from_slab_middle_A": {"Br": -0.07}}, "structure": {"cell": {"a": 7.046, "b": 7.655, "c": 12.649, "beta": 122.91}, "sites": [["Na", "2a", 0, 0, 0], ["Na", "4e", 0.204, 0.0972, 0.7435], ["Y", "2d", 0.5, 0, 0.5], ["Br", "4e", 0.1058, 0.1786, 0.4288], ["Br", "4e", 0.2575, 0.688, 0.423], ["Br", "4e", 0.4077, 0.0574, 0.2574]], "relaxed_in": "r²SCAN+rVV10", "starting_structure": "a calculated one from the Materials Project", "slab": {"atoms": 60, "thickness_A": 21.1, "surface_cell": {"a": 7.65, "b": 10.62, "gamma": 90.0}}}, "ground_state": {"method": "r²SCAN+rVV10", "program": "dft", "energy_above_hull_meV_per_atom": 7, "magnetic_order": "none"}, "notes_on_the_results": {"notes": ["Another cut of this face gives 0.39 J/m²."]}, "run_times": {"this_property": ["The learned potential PET-OMat, first guess at the structure, which DFT may not use (20 atoms): 11 s on 4 vCPUs (AMD EPYC).", "The learned potential PET-OMat, screening and relaxations of candidate slabs, 3 runs (at most 128 atoms): from 84 s (1 face) to 7.8 min (15 faces) on 16 vCPUs, summing to 11 min.", "r²SCAN+rVV10 relaxation in a fixed cell, 7 runs (cell with vacuum): from 20 s (20 atoms, 9 k-points, 8 steps) to 64 s (60 atoms, 6 k-points, 7 steps) on 16 vCPUs (AMD EPYC), summing to 4.5 min.", "r²SCAN+rVV10 single point, 4 runs (20 atoms): from 14 s (3×3×3 k-mesh) to 27 s (9 k-points, cell with vacuum) on 4 vCPUs (AMD EPYC), summing to 70 s.", "r²SCAN+rVV10 single point, 9 runs (cell with vacuum): from 13 s (40 atoms, 4 k-points) to 25 s (60 atoms, 6 k-points) on 16 vCPUs (AMD EPYC), summing to 2.9 min.", "r²SCAN+rVV10 single point with band energies, 3 runs (60 atoms, 6 k-points, cell with vacuum): from 58 s (bands at 14 k-points) to 73 s (bands at 17 k-points) on 16 vCPUs (AMD EPYC), summing to 3.2 min.", "r²SCAN+rVV10 single point with band energies, 2 runs (20 atoms, bands at 1 k-point): 12 s (12 k-points) and 13 s (18 k-points) on 4 vCPUs (AMD EPYC).", "HSE06 single point with band energies (20 atoms, 12 k-points, bands at 3 k-points): 18 s on 16 vCPUs (AMD EPYC).", "HSE06 single point, 3 runs (40 atoms, 4 k-points, cell with vacuum): 61 to 69 s each on 16 vCPUs (AMD EPYC), summing to 3.2 min.", "Together these used 6.8 vCPU-hours.", "These runs were for 4 cuts of its faces together."]}}